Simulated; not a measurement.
{"reaction": "SnH3(OMe) → SnH2 + MeOH", "what": "Reductive elimination of H–OMe from trihydrido(methoxo)tin, in the gas", "ligands": {"OMe": "methoxo"}, "about": "Each species is calculated as one uncharged molecule in vacuum, in its lowest form found, whatever its form in a real solid, liquid or vapour. Molecules are chosen to fill series, and some have never been made.", "series": ["Reductive elimination of H–OMe from MH3(OMe), in the gas", "Reductive elimination of H–X from SnH3X, in the gas"], "method": {"program": "The DFT code, in Gaussian basis sets, with all electrons and scalar relativity (X2C).", "structures": "Shapes, conformers and spins were searched with the learned potential OrbMol-v2. The lowest few of each spin were then relaxed in PBE0-D3(BJ), which also gave the harmonic vibrations. That used x2c-TZVPPall on C and H, and the energies' basis on other atoms.", "energies": "Single points on those structures, each with a search for lower electronic states, in x2c-TZVPPall (quadruple zeta from K on) with added diffuse functions, and with no counterpoise correction. Open shells are unrestricted, and so is a singlet where that lowers it. Each species has the spin that is lowest in ωB97M-V, which is the main method. ωB97M(2) is a double hybrid.", "CCSD(T)": "On restricted Hartree–Fock orbitals, in x2c-TZVPPall, plus MP2's change on going to x2c-QZVPPall with added diffuse functions. Hf to Hg instead have cc-pwCVTZ-PP and cc-pwCVQZ-PP, with core potentials. The valence is correlated, with any shells just under it, and the rest is frozen. It isn't extrapolated to a complete basis.", "thermal_terms": "An ideal gas at 1 bar, of rigid rotors with PBE0-D3(BJ)'s unscaled harmonic vibrations. The entropy of modes under about 100 cm⁻¹ is damped by Grimme's formula. Only one conformer counts, so entropies and free energies of floppy molecules are rough. All the methods share these terms, and the spin–orbit shift.", "charges_and_bond_orders": "Intrinsic charges and spin populations come from the DFT code's own form of intrinsic atomic orbitals, and bond orders are Wiberg–Mayer indices in similar orbitals.", "spin_orbit_coupling": "Its shift is that of self-consistent two-component PBE0, in a triple-zeta basis with spin–orbit core potentials on heavy atoms. A light degenerate radical has its first-order lowering instead, and a free F, Cl or Br atom has its hydride's shift plus that lowering (an atom's from the DFT code's built-in PBE atom)."}, "check_against_measurements": "This reaction counts as unchecked, as the check had too few cases like it. On 16 measured enthalpies of reductive elimination (of H2, CH4, SiH4 or a halogen, mostly from groups 13 and 14), ωB97M-V is off by a mean of 11 kJ/mol (3.7%), and passes the marks that were set beforehand.", "check_of_the_search": "Of 139 random reactions that were searched again, with 2.5 times the effort and other random starts, 0 of 263 species and 2 of 32 saddles came out over 4 kJ/mol lower. The largest fall in a barrier was 41 kJ/mol (13%). The reaction enthalpies moved by a mean of 0.1 kJ/mol (0.04%). That leaves out 1 whose repeat hadn't ended.", "products_less_reactants": {"enthalpy_at_298_K_kJ_per_mol": {"ωB97M-V": 91.1, "PBE0-D3(BJ)": 91.6, "r²SCAN-D4": 103.6, "ωB97M(2)": 96.3, "CCSD(T)": 87.5}, "agreement": "The 5 values agree on its sign. They span 16 kJ/mol, or 18% of ωB97M-V's.", "its_parts_kJ_per_mol": {"ωB97M-V electronic energy": 89.4, "spin–orbit shift": -1.3, "PBE0-D3(BJ) zero-point energy": -0.5, "heating to 298 K": 3.4}, "PBE0-D3(BJ)_entropy_at_298_K_J_per_mol_K": 146, "ωB97M-V_Gibbs_energy_at_1_bar_kJ_per_mol": {"298 K": 48, "500 K": 18, "700 K": -11}, "D3(BJ)_dispersion's_part_of_PBE0's_value_kJ_per_mol": 5.9}, "barrier": {"path": "One step, in the reactant's spin, in which a hydrogen moves from the centre to the ligand, which leaves. No other mechanism was searched, and one may be faster.", "search": "It's the lowest found in 16 tries with the learned potential OrbMol-v2, refined in PBE0-D3(BJ). It was followed downhill to both sides in PBE0-D3(BJ) too.", "check_against_measurements": "This reaction counts as unchecked, as the check had too few cases like it. A check on 9 measured activation energies (of β-hydride elimination from alkyls of B, Al and Ga, and of the decay of SiH4, Si2H6 and GeH4) missed its marks, as only 5 gave a saddle in PBE0. With ωB97M-V added for such saddles, 9 of the same cases give one, and ωB97M-V is off by a mean of 10 kJ/mol (6.3%), and most on Si2H6, whose saddle lies under its products. Its changes between like molecules are 83% off, and too few are clear for a verdict.", "from_the_separate_reactants_to_the_saddle_without_tunnelling": {"enthalpy_at_298_K_kJ_per_mol": {"ωB97M-V": 198.5, "PBE0-D3(BJ)": 183.9, "r²SCAN-D4": 173.2, "ωB97M(2)": 197.7, "CCSD(T)": 191.2}, "agreement": "The 5 values agree on its sign. They span 25 kJ/mol, or 13% of ωB97M-V's.", "its_parts_kJ_per_mol": {"ωB97M-V electronic energy": 205.0, "spin–orbit shift": -0.3, "PBE0-D3(BJ) zero-point energy": -5.5, "heating to 298 K": -0.7}, "PBE0-D3(BJ)_entropy_at_298_K_J_per_mol_K": 2, "ωB97M-V_Gibbs_energy_at_1_bar_kJ_per_mol": {"298 K": 198, "500 K": 197, "700 K": 197}, "D3(BJ)_dispersion's_part_of_PBE0's_value_kJ_per_mol": -0.3}, "saddle_in_PBE0-D3(BJ)": {"imaginary_wavenumber_cm⁻¹": 1358, "breaking": [{"bond": "Sn–H", "length_Å": 1.764, "order": 0.72}, {"bond": "Sn–O", "length_Å": 2.156, "order": 0.65}], "forming": [{"bond": "O–H", "length_Å": 1.487, "order": 0.23}], "moving_hydrogen's_intrinsic_charge_e": 0.13, "centre's_intrinsic_charge_e": 0.59, "atoms_Å": "Sn 0.000 0.000 0.000; H 0.818 1.466 0.396; H 0.731 -1.594 0.193; H -1.126 0.440 -1.225; C 2.841 -0.880 -0.717; O 1.497 -1.177 -1.012; H 3.007 -0.725 0.359; H 3.156 0.032 -1.237; H 3.477 -1.708 -1.040"}}, "rates": {"method": "Transition-state theory for this one path, with no tunnelling or recrossing. It's capped where the step or its reverse would outrun the collisions of hard spheres 5 Å across. It's the forward rate alone, in the high-pressure limit, so a small molecule at a reactor's pressure can be far slower, and a surface far faster. The rates aren't checked against measurements, and an error of 10 kJ/mol changes one 8-fold at 300 °C. The methods share their entropies, whose error can be tenfold too, and isn't in the spread.", "200 °C": {"log10_of_the_rate_per_s": {"ωB97M-V": -8.8, "PBE0-D3(BJ)": -7.2, "r²SCAN-D4": -6.0, "ωB97M(2)": -8.7, "CCSD(T)": -8.0}, "spread_across_methods_in_powers_of_ten": 2.8, "in_ωB97M-V": {"set_by": "the saddle", "ΔH_kJ_per_mol": 198, "log10_of_the_prefactor_of_exp(−ΔH/RT)_per_s": 13.0}}, "300 °C": {"log10_of_the_rate_per_s": {"ωB97M-V": -4.9, "PBE0-D3(BJ)": -3.5, "r²SCAN-D4": -2.6, "ωB97M(2)": -4.8, "CCSD(T)": -4.2}, "spread_across_methods_in_powers_of_ten": 2.3, "in_ωB97M-V": {"set_by": "the saddle", "ΔH_kJ_per_mol": 197, "log10_of_the_prefactor_of_exp(−ΔH/RT)_per_s": 13.1}}, "400 °C": {"log10_of_the_rate_per_s": {"ωB97M-V": -2.1, "PBE0-D3(BJ)": -1.0, "r²SCAN-D4": -0.2, "ωB97M(2)": -2.1, "CCSD(T)": -1.5}, "spread_across_methods_in_powers_of_ten": 2.0, "in_ωB97M-V": {"set_by": "the saddle", "ΔH_kJ_per_mol": 197, "log10_of_the_prefactor_of_exp(−ΔH/RT)_per_s": 13.1}}}, "species": [{"species": "SnH3(OMe)", "name": "trihydrido(methoxo)tin", "formula": "CH6OSn", "spin": "singlet", "starts_relaxed": {"by the learned potential": 16, "by DFT, until clearly higher": 1}, "in_PBE0-D3(BJ)": {"bonds_to_the_centre": [{"ligand": "H", "count": 2, "distances_Å": {"Sn–H": 1.711}, "bond_order": 0.92, "relaxed_force_constant_N_per_m": 218, "ligand's_intrinsic_charge_e": -0.16}, {"ligand": "H", "count": 1, "distances_Å": {"Sn–H": 1.7}, "bond_order": 0.95, "relaxed_force_constant_N_per_m": 228, "ligand's_intrinsic_charge_e": -0.13}, {"ligand": "OMe", "count": 1, "distances_Å": {"Sn–O": 1.97}, "bond_order": 0.72, "relaxed_force_constant_N_per_m": 316, "ligand's_intrinsic_charge_e": -0.5}], "angles_degrees": {"H–Sn–H": [111, 113], "H–Sn–O": [104, 107]}, "centre's_charge_e": {"intrinsic": 0.95, "Bader": 1.67}, "dipole_moment_D": 1.41, "highest_filled_level_eV": -7.53, "orbital_gap_eV": 6.99, "zero_point_energy_kJ_per_mol": 161.1, "entropy_at_298_K_J_per_mol_K": 322, "strongest_harmonic_infrared_bands_[cm⁻¹,km/mol]": [[496, 90], [686, 158], [1121, 182], [1932, 260], [1978, 125]], "atoms_Å": "Sn 0.000 0.000 0.000; H 0.342 1.123 1.245; H -1.119 -1.195 0.457; H -0.416 0.801 -1.454; C 2.803 -0.313 -0.750; O 1.656 -1.011 -0.343; H 3.135 0.423 -0.004; H 2.659 0.215 -1.703; H 3.614 -1.033 -0.889"}}, {"species": "SnH2", "name": "tin dihydride", "formula": "H2Sn", "spin": "singlet", "spins_tried": ["singlet", "triplet"], "starts_relaxed": {"by the learned potential": 18, "by DFT, until clearly higher": 6}, "in_PBE0-D3(BJ)": {"bonds_to_the_centre": [{"ligand": "H", "count": 2, "distances_Å": {"Sn–H": 1.774}, "bond_order": 0.97, "relaxed_force_constant_N_per_m": 176, "ligand's_intrinsic_charge_e": -0.16}], "angles_degrees": {"H–Sn–H": [91]}, "centre's_charge_e": {"intrinsic": 0.32, "Bader": 0.84}, "dipole_moment_D": 0.67, "highest_filled_level_eV": -6.62, "orbital_gap_eV": 3.63, "zero_point_energy_kJ_per_mol": 25.4, "entropy_at_298_K_J_per_mol_K": 230, "strongest_harmonic_infrared_bands_[cm⁻¹,km/mol]": [[786, 76], [1730, 846]], "atoms_Å": "Sn 0.000 0.000 0.000; H 1.169 0.105 -1.330; H 1.075 -1.102 0.882"}}, {"species": "MeOH", "name": "methanol", "formula": "CH4O", "smiles": "CO", "spin": "singlet"}], "run_times": ["search over shapes, conformers and spins, with the learned potential OrbMol-v2, 3 runs (3 to 9 atoms): 13 to 26 s each on 4 vCPUs (AMD EPYC).", "PBE0-D3(BJ) relaxations and vibrations, in the DFT code, 3 runs (3 to 9 atoms): 16 to 99 s each on 4 vCPUs (AMD EPYC).", "single points in four functionals, with PBE0's charges and bond orders, in the DFT code, 4 runs (3 to 9 atoms): 17 to 63 s each on 4 vCPUs (AMD EPYC).", "PBE0 single points without and with spin–orbit coupling, in the DFT code, 4 runs (3 to 9 atoms): 4 to 9 s each on 4 vCPUs (AMD EPYC).", "CCSD(T) in a triple-zeta basis, and MP2 in a quadruple-zeta one, in the DFT code, 2 runs (9 atoms): 16 to 19 s each on 8 vCPUs (AMD EPYC).", "CCSD(T) in a triple-zeta basis, and MP2 in a quadruple-zeta one, in the DFT code, 2 runs (3 to 6 atoms): 5 to 6 s each on 4 vCPUs (AMD EPYC).", "search for the saddle point, with the learned potential OrbMol-v2 (9 atoms): 106 s on 4 vCPUs (AMD EPYC).", "PBE0-D3(BJ) saddle search and vibrations, in the DFT code (9 atoms): 239 s on 4 vCPUs (AMD EPYC)."]}